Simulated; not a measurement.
{"formula": "Sc13In2", "space_group": "P-1", "property": "plasma frequency and Fermi velocity", "method": {"name": "r²SCAN", "program": "The DFT code and BoltzTraP2 26.3.1", "known_error": "In our tests on 28 metals, its plasma frequencies missed the measured ones by 13% in the median and were mostly too high, most of all in the magnets Fe and FeSn, at 1.7 and 2.6 times the measured."}, "notes": ["BoltzTraP2 interpolated the bands from 2206 irreducible k-points. The sums over the Fermi surface are at 300 K, without spin–orbit coupling. The plasma frequency is Drude's, unscreened. All electrons are taken to have one mean free path λ, which isn't calculated. Correlations that make electrons heavier are left out.", "These are the figures of the magnetic order that is given, and can change much with that order.", "The remaining notes are on the crystal's structure and ground state.", "r²SCAN can give a metal moments that are too large, or that the real one lacks, and can choose the wrong order."], "values": {"plasma_frequency_eV": 1.22, "rms_fermi_velocity_1e5_m_per_s": 1.25, "resistivity_times_mean_free_path_1e-16_ohm_m2": 44.5, "lowest_plasma_frequency_eV": 1.13, "highest_plasma_frequency_eV": 1.31, "resistivity_times_mean_free_path_along_best_axis_1e-16_ohm_m2": 38.5, "resistivity_times_mean_free_path_along_worst_axis_1e-16_ohm_m2": 52.3, "spin_polarisation_of_current_percent": -9}, "structure": {"cell": {"a": 6.233, "b": 7.962, "c": 8.177, "alpha": 66.77, "beta": 78.9, "gamma": 82.69}, "sites": [["Sc", "1a", 0, 0, 0], ["Sc", "2i", 0.1205, 0.4804, 0.7542], ["Sc", "2i", 0.2002, 0.2196, 0.1595], ["Sc", "2i", 0.2624, 0.939, 0.5835], ["Sc", "2i", 0.3165, 0.6608, 0.9743], ["Sc", "2i", 0.3741, 0.4116, 0.3904], ["Sc", "2i", 0.477, 0.1426, 0.7962], ["In", "2i", 0.063, 0.7653, 0.3815]], "relaxed_in": "r²SCAN", "starting_structure": "a calculated one from the Alexandria database"}, "ground_state": {"method": "r²SCAN", "program": "dft", "energy_above_hull_meV_per_atom": 77, "magnetic_order": "ferromagnetic"}, "notes_on_the_results": {"notes": ["The plasma frequency is 1.31 eV at 14° from [1−11], 1.23 at 16° from [111] and 1.13 at 23° from [10−1], with a root mean square of 1.22.", "The resistivity times λ is 38.5 × 10⁻¹⁶ Ω m² at 15° from [1−11], 44.8 at 16° from [011] and 52.3 at 22° from [11−1], with a harmonic mean of 44.5.", "The mean plasma frequency is 0.83 eV for the majority spin and 0.90 eV for the minority spin, which add in squares. In these sums the two spins have 0.36 and 0.54 states per eV and atom, with root-mean-square velocities of 1.33 and 1.19 × 10⁵ m/s. With one relaxation time, the current's spin polarisation is 9%, in favour of the minority spin."]}, "run_times": {"this_property": ["r²SCAN single point with band energies, 11 runs (15 atoms, 280 k-points, spin-polarised): from 1.8 min (bands at 309 k-points) to 3.2 min (bands at 406 k-points) on 16 vCPUs, summing to 30 min.", "BoltzTraP2, band interpolation and Boltzmann transport, 4 runs (15 atoms, 24 bands): from 6 s (122 irreducible k-points) to 31 s (2,206 irreducible k-points) on 4 vCPUs (AMD EPYC), summing to 52 s.", "Together these used 8.0 vCPU-hours."]}}